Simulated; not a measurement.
{"series": "on bare Co(0001): a precursor of Mo dissociates at its bond to Cl", "what_changes": "the rest of the precursor", "about": "These values are gathered from the members' own records, and the series may have further members that aren't given here. A pair of members is compared in the methods that have both. The methods disagree on it if two put it in opposite orders, each by more than any stated margin, and it's otherwise too close to tell if one is within that margin. Signs are counted likewise. A percentage is null where the mean size is within the margin. Agreement between methods doesn't show that they're right.", "quantities": [{"quantity": "the barrier from the lowest earlier minimum on the surface to the saddle, in eV", "methods_and_checks": ["Plane-wave PAW DFT on slabs in the DFT code, with no zero-point terms. A learned potential proposed the structures, r²SCAN+rVV10 converged them, and any other method is a single point on those. This sort of step missed our check against measurements. Against 10 barriers from the gas to the dissociation of H₂, CH₄ and NH₃ on elemental metals, derived from experiments, r²SCAN+rVV10 was off by 0.34 eV on average (55% of their mean size), and too low in 9. Of 24 differences over 0.3 eV between those cases, r²SCAN+rVV10 had the right sign in 24, and was off by 0.26 eV (35%) on average. Most of the references are for a rigid face, where ours relaxes. That of H₂ on Ru is on the way in from the gas, where ours is a later saddle. No precursor was checked. The methods' agreement is therefore also counted without them."], "members": [{"member": "MoCl₅", "r²SCAN+rVV10": 0.06, "rev-vdW-DF2": 0.03, "RPBE": -0.12}, {"member": "MoOCl₄", "note": "Its own record lists a doubt.", "r²SCAN+rVV10": 0.12, "rev-vdW-DF2": -0.01, "RPBE": -0.03}, {"member": "MoO₂Cl₂", "note": "A path with no barrier was found."}], "agreement": {"margin": 0.03, "rev-vdW-DF2 against r²SCAN+rVV10": {"on_each_member's_sign": {"agree": 0, "disagree": 0, "too_close_to_tell": 2}, "on_each_pair's_order": {"agree": 0, "disagree": 1}, "mean_difference": -0.08, "mean_absolute_difference_as_percent_of_the_mean_size": 88.9, "mean_absolute_difference_in_changes_between_members_as_percent_of_their_mean_size": 166.7}, "RPBE against r²SCAN+rVV10": {"on_each_member's_sign": {"agree": 0, "disagree": 1, "too_close_to_tell": 1}, "on_each_pair's_order": {"agree": 1, "disagree": 0}, "mean_difference": -0.165, "mean_absolute_difference_as_percent_of_the_mean_size": 183.3, "mean_absolute_difference_in_changes_between_members_as_percent_of_their_mean_size": 50.0}}}, {"quantity": "the largest rise on the whole way from the reactants to the products, any desorption included, in eV", "methods_and_checks": ["Plane-wave PAW DFT on slabs in the DFT code, with no zero-point terms. A learned potential proposed the structures, r²SCAN+rVV10 converged them, and any other method is a single point on those. This sort of step missed our check against measurements. Against 10 barriers from the gas to the dissociation of H₂, CH₄ and NH₃ on elemental metals, derived from experiments, r²SCAN+rVV10 was off by 0.34 eV on average (55% of their mean size), and too low in 9. Of 24 differences over 0.3 eV between those cases, r²SCAN+rVV10 had the right sign in 24, and was off by 0.26 eV (35%) on average. Most of the references are for a rigid face, where ours relaxes. That of H₂ on Ru is on the way in from the gas, where ours is a later saddle. No precursor was checked. The methods' agreement is therefore also counted without them."], "members": [{"member": "MoCl₅", "r²SCAN+rVV10": 0.06, "rev-vdW-DF2": 0.03, "RPBE": 0.0}, {"member": "MoOCl₄", "note": "Its own record lists a doubt.", "r²SCAN+rVV10": 0.12, "rev-vdW-DF2": 0.0, "RPBE": 0.0}, {"member": "MoO₂Cl₂", "note": "A path with no barrier was found. The rise from the adsorbed complex is unknown."}], "agreement": {"margin": 0.03, "rev-vdW-DF2 against r²SCAN+rVV10": {"on_each_member's_sign": {"agree": 0, "disagree": 0, "too_close_to_tell": 2}, "on_each_pair's_order": {"agree": 0, "disagree": 0, "too_close_to_tell": 1}, "mean_difference": -0.075, "mean_absolute_difference_as_percent_of_the_mean_size": 83.3, "mean_absolute_difference_in_changes_between_members_as_percent_of_their_mean_size": 150.0}, "RPBE against r²SCAN+rVV10": {"on_each_member's_sign": {"agree": 0, "disagree": 0, "too_close_to_tell": 2}, "on_each_pair's_order": {"agree": 0, "disagree": 0, "too_close_to_tell": 1}, "mean_difference": -0.09, "mean_absolute_difference_as_percent_of_the_mean_size": 100.0, "mean_absolute_difference_in_changes_between_members_as_percent_of_their_mean_size": 100.0}}}, {"quantity": "the saddle's energy from the gas, in eV", "methods_and_checks": ["Plane-wave PAW DFT on slabs in the DFT code, with no zero-point terms. A learned potential proposed the structures, r²SCAN+rVV10 converged them, and any other method is a single point on those. This sort of step missed our check against measurements. Against 10 barriers from the gas to the dissociation of H₂, CH₄ and NH₃ on elemental metals, derived from experiments, r²SCAN+rVV10 was off by 0.34 eV on average (55% of their mean size), and too low in 9. Of 24 differences over 0.3 eV between those cases, r²SCAN+rVV10 had the right sign in 24, and was off by 0.26 eV (35%) on average. Most of the references are for a rigid face, where ours relaxes. That of H₂ on Ru is on the way in from the gas, where ours is a later saddle. No precursor was checked. The methods' agreement is therefore also counted without them."], "members": [{"member": "MoCl₅", "note": "Its own record lists a doubt. Its path starts with one bond already parted, for which no saddle was located. Its saddle is very loose, or another motion's. The program warned of one of its states in rev-vdW-DF2 and RPBE.", "r²SCAN+rVV10": -4.69, "rev-vdW-DF2": -4.04, "RPBE": -1.86}, {"member": "MoOCl₄", "note": "Its own record lists a doubt.", "r²SCAN+rVV10": -4.21, "rev-vdW-DF2": -3.5, "RPBE": -1.34}, {"member": "MoO₂Cl₂", "note": "A path with no barrier was found."}], "agreement": {"margin": 0.03, "rev-vdW-DF2 against r²SCAN+rVV10": {"on_each_member's_sign": {"agree": 2, "disagree": 0}, "on_each_pair's_order": {"agree": 1, "disagree": 0}, "mean_difference": 0.68, "mean_absolute_difference_as_percent_of_the_mean_size": 15.3, "mean_absolute_difference_in_changes_between_members_as_percent_of_their_mean_size": 12.5}, "RPBE against r²SCAN+rVV10": {"on_each_member's_sign": {"agree": 2, "disagree": 0}, "on_each_pair's_order": {"agree": 1, "disagree": 0}, "mean_difference": 2.85, "mean_absolute_difference_as_percent_of_the_mean_size": 64.0, "mean_absolute_difference_in_changes_between_members_as_percent_of_their_mean_size": 8.3}}}, {"quantity": "the reaction energy, in eV", "methods_and_checks": ["Plane-wave PAW DFT on slabs in the DFT code, with no zero-point terms. A learned potential proposed the structures, r²SCAN+rVV10 converged them, and any other method is a single point on those. This sort of step missed our check against measurements. Against 10 barriers from the gas to the dissociation of H₂, CH₄ and NH₃ on elemental metals, derived from experiments, r²SCAN+rVV10 was off by 0.34 eV on average (55% of their mean size), and too low in 9. Of 24 differences over 0.3 eV between those cases, r²SCAN+rVV10 had the right sign in 24, and was off by 0.26 eV (35%) on average. Most of the references are for a rigid face, where ours relaxes. That of H₂ on Ru is on the way in from the gas, where ours is a later saddle. No precursor was checked. The methods' agreement is therefore also counted without them."], "members": [{"member": "MoCl₅", "note": "Its own record lists a doubt.", "r²SCAN+rVV10": -5.34, "rev-vdW-DF2": -4.66, "RPBE": -2.27}, {"member": "MoOCl₄", "note": "Its own record lists a doubt.", "r²SCAN+rVV10": -4.78, "rev-vdW-DF2": -4.03, "RPBE": -1.62}, {"member": "MoO₂Cl₂", "r²SCAN+rVV10": -3.23, "rev-vdW-DF2": -2.7, "RPBE": -1.0}], "agreement": {"margin": 0.03, "rev-vdW-DF2 against r²SCAN+rVV10": {"on_each_member's_sign": {"agree": 3, "disagree": 0}, "on_each_pair's_order": {"agree": 3, "disagree": 0}, "mean_difference": 0.653, "mean_absolute_difference_as_percent_of_the_mean_size": 14.7, "mean_absolute_difference_in_changes_between_members_as_percent_of_their_mean_size": 10.4}, "RPBE against r²SCAN+rVV10": {"on_each_member's_sign": {"agree": 3, "disagree": 0}, "on_each_pair's_order": {"agree": 3, "disagree": 0}, "mean_difference": 2.82, "mean_absolute_difference_as_percent_of_the_mean_size": 63.4, "mean_absolute_difference_in_changes_between_members_as_percent_of_their_mean_size": 44.1}}}, {"quantity": "the adsorption energy, in eV", "methods_and_checks": ["Plane-wave PAW DFT on slabs in the DFT code, with no zero-point terms. A learned potential proposed the structures, r²SCAN+rVV10 converged them, and any other method is a single point on those. This sort of step missed our check against measurements. Against 10 barriers from the gas to the dissociation of H₂, CH₄ and NH₃ on elemental metals, derived from experiments, r²SCAN+rVV10 was off by 0.34 eV on average (55% of their mean size), and too low in 9. Of 24 differences over 0.3 eV between those cases, r²SCAN+rVV10 had the right sign in 24, and was off by 0.26 eV (35%) on average. Most of the references are for a rigid face, where ours relaxes. That of H₂ on Ru is on the way in from the gas, where ours is a later saddle. No precursor was checked. The methods' agreement is therefore also counted without them."], "members": [{"member": "MoOCl₄", "note": "Its own record lists a doubt.", "r²SCAN+rVV10": -4.33, "rev-vdW-DF2": -3.49, "RPBE": -1.31}, {"member": "MoO₂Cl₂", "r²SCAN+rVV10": -2.65, "rev-vdW-DF2": -2.22, "RPBE": -0.29}], "agreement": {"margin": 0.03, "rev-vdW-DF2 against r²SCAN+rVV10": {"on_each_member's_sign": {"agree": 2, "disagree": 0}, "on_each_pair's_order": {"agree": 1, "disagree": 0}, "mean_difference": 0.635, "mean_absolute_difference_as_percent_of_the_mean_size": 18.2, "mean_absolute_difference_in_changes_between_members_as_percent_of_their_mean_size": 24.4}, "RPBE against r²SCAN+rVV10": {"on_each_member's_sign": {"agree": 2, "disagree": 0}, "on_each_pair's_order": {"agree": 1, "disagree": 0}, "mean_difference": 2.69, "mean_absolute_difference_as_percent_of_the_mean_size": 77.1, "mean_absolute_difference_in_changes_between_members_as_percent_of_their_mean_size": 39.3}}}]}